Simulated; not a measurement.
{"formula": "Sr2FeVO6", "space_group": "P4/mmm", "property": "magnetic ground state among collinear orders", "method": {"name": "r²SCAN+U (U = 2.5 eV on Fe and 1 eV on V)", "program": "dft", "known_error": "On oxides and halides with a U in our tests, it told rightly whether a magnet has a net moment or is an antiferromagnet in 158 of 184, missed measured ordered moments by 0.3 μB on average, and gave an order to 10 of 11 that really have none. Its competing phases and elements may have used any of our builds. Put on one zero, their energies agreed within 0.13 meV per atom in nine of ten, but about one magnetic run in fifty ended in another state."}, "notes": ["The moments are spins alone, and a site's is that within a sphere whose radius is about 0.4 of its atom's shortest bond.", "A label such as O3 counts that element's sites, in the structure's order."], "caution": "Some of these results are doubtful; see the notes after them.", "values": {"magnetic_order": "antiferromagnetic", "kind_of_order_is_decided_in_this_method": true, "net_moment_μB_per_formula_unit": 0.0, "site_moments_μB": {"Fe": [3.8, -3.8], "O3": [0.06, -0.06]}, "list_of_orders": [{"order": "spins opposed in all of the Fe–Fe pairs at 3.86 Å and all at 7.81 Å", "energy_meV_per_magnetic_atom": -20}, {"order": "spins opposed in none of the Fe–Fe pairs at 3.86 Å and all at 7.81 Å", "energy_meV_per_magnetic_atom": -9.1}, {"order": "the ground state's order (spins opposed in all of the Fe–Fe pairs at 3.86 Å and none at 7.81 Å)", "energy_meV_per_magnetic_atom": -3.4}, {"order": "spins opposed in half of the Fe–Fe pairs at 3.86 Å and all at 7.81 Å", "energy_meV_per_magnetic_atom": -0.5}, {"order": "parallel spins", "energy_meV_per_magnetic_atom": 0}]}, "structure": {"cell": {"a": 3.863, "c": 7.803}, "sites": [["Sr", "2g", 0, 0, 0.2381], ["Fe", "1c", 0.5, 0.5, 0], ["V", "1d", 0.5, 0.5, 0.5], ["O", "2e", 0, 0.5, 0.5], ["O", "2f", 0, 0.5, 0], ["O", "2h", 0.5, 0.5, 0.2679]], "relaxed_in": "r²SCAN+U (U = 2.5 eV on Fe and 1 eV on V)", "starting_structure": "a calculated one from the Alexandria database"}, "ground_state": {"method": "r²SCAN+U", "program": "dft", "energy_above_hull_meV_per_atom": 96}, "notes_on_the_results": {"notes": ["By their coarse meshes of k-points, the list's energies can be several meV off.", "Spins are opposed in all of the Fe–Fe pairs at 3.86 Å and in none at 5.46 Å. The spins form alternating (110) layers, 2.7 Å apart. The pairs that O bridges at over 140° are Fe–O–Fe at 3.86 Å (180°), all opposed.", "This is the lowest state found from ten collinear starts. The list's distances and energies, per Fe, are from rougher runs with fewer k-points, on the structure relaxed from parallel spins. With the two compared states relaxed and with the full k-points, this state lies 20 meV per Fe below parallel spins. The order that is lowest in the list has no final run to set against this one, so the pattern of the opposed spins is in doubt. The list leaves out further states, from +7.0 up.", "The electrons with a U may settle in several states, and this is the lowest that a search found in this cell.", "The crystal comes out as a metal with its U, which suits insulators: a U favours moments, and an order of charges or orbitals that would open a gap can be missed."]}}